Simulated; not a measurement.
{"material": "amorphous La₂Si₂O₇", "defect": "B in place of Si", "method": "These results are calculated by density functional theory, in the hybrid HSE06 unless a key names another functional. The film is modelled by 6 periodic cells, with no surface, which were chosen from 8 for a low energy, a wide gap and few dangling bonds. First the learned potential PET-MAD-S 1.6 quenched them from the melt at about 70 K/ps, with springs to keep hot anions from pairing. r²SCAN then aged each by keeping whichever of over 100 local disturbances lowered it, and r²SCAN+rVV10 relaxed it to zero stress. Plain r²SCAN then relaxed its atoms once more. Each site is a random Si atom of a cell. The film only relaxes about the defect, and isn't melted or annealed with it, so an impurity that was there during growth may be bonded otherwise. Our plane-wave PAW DFT code relaxed each charge at fixed volume and spin, first in r²SCAN (500 eV) from distorted starts and from the neighbouring charges' structures, and then in HSE06 (450 eV) from the best of those, at Γ. Spin–orbit coupling and zero-point motion are left out. Charged cells have Kumagai and Oba's correction, and vertical levels that of Gake et al., both in our own code, with the film's dielectric constants from perturbation theory in r²SCAN, at Γ in one to three of its cells.", "known_error": "In our tests, mostly on vacancies, H and main-group guests in oxides and nitrides, a site's thermodynamic level in HSE06 moved by 0.05 eV in VASP at the same structures (root mean square), by 0.2 in a cell four times as large, and by 0.2 with 60% more starts, which moved a mean of six sites by 0.1. Most hardly moved, and a few by 1 eV or more. Those starts moved HSE06's vertical levels by 0.4 eV, and formation energies in both HSE06 and r²SCAN by 0.2, apart from two sites in Si₃N₄. Where we compared them, HSE06's gaps of such cells lay from about 1.5 eV under measured ones (SiO₂ and AlN) to about 1 over (Nb₂O₅), so whether a level near an edge is in a real film's gap isn't settled.", "check_against_measurements": "In HSE06, eleven vertical levels in amorphous oxides were 0.9 eV from measured absorption, photoemission and detrapping energies (root mean square), which misses our bar of 0.6, though an absorption also has the attraction that these leave out. The error in a change was 1.2 eV, against 2.1 for predicting none. HSE06's thermodynamic levels in two silicate glasses failed against redox potentials in melts: under 80% of pairs were in order, and changes were worse than predicting none. A melt compensates each charge and these cells don't, and the errors follow the defect's charge, by about 1 eV for each unit.", "definitions": "A level is the Fermi level at which two relaxed charges are equal in energy, whatever barrier lies between them. A vertical level keeps the atoms of its first charge, and has no attraction between electron and hole. Each method's edges are its own highest filled and lowest empty levels of the same cell with nothing added. They can be tail states, and they and the film's own traps can lie on the miscoordinated atoms that a fast quench leaves. U is the level at which a charge gains an electron less that at which it loses one. It is given only at sites where every carrier is on or beside the defect, and the spin on the B changes in both steps with no bond between anions made or broken, so its mean needn't be the difference of the mean levels. A carrier counts as spread if under about half of it lies in a sphere of 15 atoms' volume. So small a cell can't hold a shallow, hydrogen-like state. A state with no unpaired electron is spin-restricted. Each method has its own state of each charge, which is the lowest that it found, except that one with a spread carrier has to be 0.7 eV lower to count, and one with a carrier trapped elsewhere 0.5 eV. Charges that weren't tried can be lower, as the film itself can trap further carriers. A bond is any contact within 0.45 Å of the covalent radii's sum that no third atom bridges at over 80°. Formation energies have the Fermi level at the method's own valence edge, and exchange atoms with α-rhombohedral B and Si. They leave out what the glass itself gained, where undoing the defect shows a gain. If the B held all the change, its formal valence would be the charge plus 4. An atom's spin or share is that in its Voronoi cell.", "charges_tried": ["0", "−1"], "site": "5 of 6", "place_angstrom": [8.24, 3.81, 9.94], "bonds_of_the_Si_that_was_there_in_r2scan": "O at 1.61, O at 1.62, O at 1.63, O at 1.67 Å", "the_host_cells_atoms_by_number_of_bonds_in_r2scan": {"La": {"7": 4, "8": 13, "9": 3}, "O": {"2": 2, "3": 37, "4": 31}, "Si": {"4": 20}}, "structure_before_relaxing_made_from_the_r2scan_host": {"lattice_angstrom": [[11.786, 0.058, 0.11], [0.051, 11.281, -0.24], [0.107, -0.241, 11.636]], "positions_angstrom": {"La1": [4.78, 4.21, 3.66], "La2": [4.64, 8.33, 8.77], "La3": [4.33, 10.48, 3.99], "La4": [0.31, 7.92, 4.21], "La5": [5.18, 3.74, 9.41], "La6": [7.48, 11.22, 8.01], "La7": [5.59, -0.11, 11.48], "La8": [0.71, 4.44, 2.29], "La9": [8.58, 6.7, 8.09], "La10": [9.68, 0.58, 11.57], "La11": [11.52, 8.8, 8.54], "La12": [2.45, 5.19, 6.98], "La13": [11.77, 4.0, 9.86], "La14": [10.41, 7.96, 0.88], "La15": [6.3, 6.34, 0.72], "La16": [2.99, 0.35, 8.51], "La17": [12.07, 11.17, 2.31], "La18": [8.87, 5.41, 3.88], "La19": [8.49, 3.2, 6.7], "La20": [7.99, 10.57, 2.6], "O21": [4.79, 10.36, 1.65], "O22": [6.49, 4.02, 1.76], "O23": [2.78, 7.4, 10.29], "O24": [6.23, 8.9, 3.96], "O25": [8.56, 5.87, 1.37], "O26": [8.06, 9.65, 6.59], "O27": [0.55, 6.13, 5.84], "O28": [2.44, 9.76, 0.33], "O29": [11.92, 0.78, 7.49], "O30": [6.97, 8.13, 9.32], "O31": [4.5, 5.45, 10.89], "O32": [4.48, 1.74, 5.13], "O33": [2.77, 1.44, 0.52], "O34": [9.53, 3.14, 4.54], "O35": [11.97, 8.89, 2.26], "O36": [10.41, 8.49, 6.34], "O37": [2.8, 3.29, 2.46], "O38": [3.59, 2.59, 7.53], "O39": [2.21, 9.66, 9.34], "O40": [0.2, 4.15, 7.41], "O41": [1.77, 1.69, 9.85], "O42": [11.02, 6.5, 8.27], "O43": [6.56, 6.21, 3.85], "O44": [0.2, 0.73, 0.2], "O45": [4.75, 5.94, 8.18], "O46": [3.5, 8.15, 1.96], "O47": [9.35, 1.18, 7.39], "O48": [9.44, 8.17, 9.94], "O49": [12.16, 8.43, 10.85], "O50": [7.64, 8.42, 0.37], "O51": [4.57, 5.13, 5.78], "O52": [6.71, 3.13, 4.75], "O53": [9.6, 1.11, 2.65], "O54": [2.24, 4.91, 9.64], "O55": [4.41, 5.82, 2.05], "O56": [9.76, 5.34, 6.28], "O57": [11.77, 2.39, 3.24], "O58": [9.77, 10.25, 0.97], "O59": [2.67, 7.62, 7.2], "O60": [8.24, 7.52, 5.2], "O61": [10.84, 5.45, 0.23], "O62": [4.05, 9.81, 6.74], "O63": [7.81, 10.37, 10.43], "O64": [10.66, 1.94, 9.59], "O65": [0.79, 3.28, 0.23], "O66": [5.9, 7.36, 6.23], "O67": [2.18, 6.11, 0.66], "O68": [10.77, 6.39, 3.15], "O69": [6.58, 1.52, 6.77], "O70": [6.47, 0.42, 4.32], "O71": [4.89, 1.89, 2.09], "O72": [7.13, 4.95, 10.31], "O73": [6.96, 5.07, 7.14], "O74": [2.68, 8.84, 4.7], "O75": [7.47, 2.58, 9.24], "O76": [2.68, 0.6, 3.01], "O77": [1.42, 9.88, 6.72], "O78": [2.5, 3.5, 5.28], "O79": [9.9, 3.74, 2.1], "O80": [10.26, 10.76, 8.91], "O81": [7.21, 1.38, 1.05], "O82": [5.1, -0.34, 9.29], "O83": [2.03, 6.26, 3.23], "O84": [5.51, 2.39, 11.3], "O85": [0.24, 10.82, 4.57], "O86": [9.04, 3.42, 11.34], "O87": [2.29, 0.83, 6.03], "O88": [9.29, 4.47, 8.9], "O89": [9.38, 9.58, 4.1], "O90": [4.91, 8.66, 11.22], "Si91": [6.12, 2.6, 1.15], "Si92": [6.63, 7.56, 4.73], "Si93": [2.94, 5.83, 10.77], "Si94": [0.93, 11.26, 5.9], "Si95": [3.02, 6.6, 2.03], "Si96": [10.56, 0.88, 8.4], "Si97": [10.17, 2.49, 3.23], "Si98": [5.58, 5.83, 6.78], "Si99": [6.15, 1.7, 5.23], "Si100": [3.16, 2.26, 5.98], "Si101": [2.76, 8.93, 6.3], "Si102": [3.22, 1.8, 2.07], "Si103": [3.91, 9.25, 0.87], "Si104": [1.92, 8.78, 10.65], "Si105": [1.44, 1.59, 11.42], "Si106": [9.08, 8.95, 5.56], "Si107": [8.0, 8.72, 10.49], "Si108": [11.24, 5.53, 6.93], "Si109": [9.53, 4.71, 0.82], "B110": [8.24, 3.81, 9.94]}}, "gap_in_hse06_ev": 5.53, "gap_in_r2scan_ev": 4.51, "levels": [{"charges": "0/−1", "above_valence_edge_in_hse06_ev": 1.03, "below_conduction_edge_in_hse06_ev": 4.5, "above_valence_edge_in_r2scan_ev": 0.46, "notes_on_hse06": ["Here the spin changes on the atoms beside the B, and hardly on the B itself."]}], "vertical_levels": [{"from_charge": "0", "to_charge": "−1", "above_valence_edge_in_hse06_ev": 3.01, "below_conduction_edge_in_hse06_ev": 2.52}], "states_in_hse06": [{"charge": "0", "unpaired_electrons": 1, "carriers": "on or beside the defect", "lowest_of_the_charges_tried_at_fermi_levels": "below 1.03 eV", "formation_energy_in_r2scan_ev": 3.33, "bonds_of_the_added_B": "O at 1.45, O at 1.47, O at 1.47, O at 1.48 Å", "atoms_with_most_spin": [{"atom": "O75", "spin": 0.72, "from_the_added_atom_angstrom": 1.5, "bonds": "B at 1.48, La at 2.51, La at 3.02 Å"}, {"atom": "O88", "spin": 0.2, "from_the_added_atom_angstrom": 1.4, "bonds": "B at 1.45, La at 2.45, La at 2.60, La at 2.74 Å"}], "other_minima": [{"uncorrected_energy_over_this_in_hse06_ev": -0.24, "unpaired_electrons": 1, "carriers": "some trapped elsewhere in the film"}], "unpaired_electrons_tried_in_either_method": [1], "starts": {"HSE06": 4, "r²SCAN": 10}, "largest_force_ev_per_angstrom": 0.011, "relaxed_positions_of_atoms_that_moved_over_0.15_angstrom": {"La4": [0.53, 7.77, 4.13], "La5": [5.33, 3.89, 9.33], "La6": [7.61, 10.84, 7.87], "La9": [8.38, 6.45, 8.42], "La10": [9.63, 0.51, 11.7], "La11": [11.27, 8.74, 8.42], "La16": [3.2, 0.39, 8.57], "La17": [12.27, 11.26, 2.42], "La18": [9.05, 5.46, 3.85], "La20": [8.17, 10.62, 2.99], "O26": [8.7, 8.74, 7.34], "O28": [2.27, 9.69, 0.41], "O29": [11.72, 0.92, 7.49], "O30": [6.88, 8.06, 9.46], "O35": [11.77, 9.02, 2.39], "O36": [10.8, 8.62, 5.91], "O38": [3.71, 2.71, 7.6], "O39": [2.47, 9.73, 9.43], "O41": [1.74, 1.51, 9.84], "O42": [10.82, 6.46, 8.26], "O43": [6.75, 6.22, 3.82], "O45": [4.7, 6.07, 8.07], "O47": [9.16, 1.24, 7.7], "O48": [9.37, 8.03, 10.15], "O49": [12.11, 8.57, 10.69], "O50": [7.45, 8.42, 0.44], "O51": [4.54, 5.38, 5.63], "O52": [6.65, 3.08, 4.88], "O56": [9.62, 5.3, 6.32], "O58": [9.53, 10.15, 1.11], "O59": [2.45, 7.69, 7.19], "O60": [8.48, 7.79, 4.82], "O64": [10.69, 1.84, 9.81], "O66": [6.31, 7.26, 6.24], "O68": [10.96, 6.29, 3.06], "O69": [6.63, 1.3, 6.79], "O72": [7.32, 5.02, 10.28], "O73": [6.74, 4.84, 7.27], "O74": [2.61, 8.98, 4.77], "O75": [7.55, 2.73, 9.52], "O77": [1.38, 10.06, 6.85], "O82": [5.32, -0.42, 9.26], "O83": [2.17, 6.15, 3.2], "O84": [5.66, 2.38, 11.18], "O85": [0.29, 11.09, 4.62], "O86": [8.99, 3.56, 11.3], "O87": [2.24, 1.0, 6.26], "O88": [9.13, 4.18, 8.94], "O89": [8.76, 10.34, 5.24], "O90": [4.77, 8.75, 11.2], "Si92": [6.8, 7.58, 4.67], "Si94": [0.87, 11.42, 6.02], "Si96": [10.49, 0.89, 8.55], "Si101": [2.65, 9.05, 6.37], "Si106": [9.24, 8.92, 5.81], "B110": [8.26, 3.91, 10.06]}}, {"charge": "−1", "unpaired_electrons": 0, "lowest_of_the_charges_tried_at_fermi_levels": "above 1.03 eV", "formation_energy_in_r2scan_ev": 3.79, "correction_included_in_hse06_ev": 0.16, "bonds_of_the_added_B": "O at 1.45, O at 1.46, O at 1.52, O at 1.54 Å", "unpaired_electrons_tried_in_either_method": [0], "starts": {"HSE06": 1, "r²SCAN": 8}, "largest_force_ev_per_angstrom": 0.012, "relaxed_positions_of_atoms_that_moved_over_0.15_angstrom": {"La5": [5.48, 3.73, 9.33], "La9": [8.49, 6.46, 8.44], "O26": [8.16, 9.56, 6.71], "O36": [10.55, 8.57, 6.19], "O60": [8.32, 7.61, 5.04], "O72": [7.35, 4.98, 10.23], "O75": [7.59, 2.75, 9.3], "O89": [9.31, 9.82, 4.18]}}]}